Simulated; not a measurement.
{"formula": "La2Pt4ZnGe3", "space_group": "P-4m2", "property": "optical response and colour of a metal", "method": {"name": "r²SCAN", "program": "dft", "known_error": "In our tests on 21 metals, its reflectance near 633 nm missed the measured one by 4 percentage points in the median, but by 19 to 28 in copper, TiN and AuAl₂, and in an earlier test by 38 in VN."}, "notes": ["The spectrum is that of independent particles, without local fields or spin–orbit coupling. The free electrons' damping isn't calculated, but taken as 0.1 eV. The transitions between bands are smeared by 0.1 eV, and their lifetimes, which would smooth peaks and dips, are left out.", "A reflectance is a flat surface's at normal incidence, and the colour is that of its mirror reflection in daylight. They and ε are means over polarisations. The film is free-standing and has that mean ε, and the sunlight is AM1.5G. The sphere is far smaller than the wavelength, and a value for a range is a mean over photon energy.", "r²SCAN misplaces the f levels of La, so the transitions from or to them are unreliable.", "The lowest plasmon is taken as the first energy at which ε₁ rises through zero with an ε₂ under 2, or under 5 if that zero is sharp. The strongest peak of energy loss can lie far higher. Over 8 eV ε₁ often grazes zero, so the plasmon can be many eV wide, and another zero could have counted. Its energy hasn't been tested against measurement."], "structure": {"cell": {"a": 4.372, "c": 10.139}, "sites": [["La", "2g", 0, 0.5, 0.254], ["Pt", "1a", 0, 0, 0], ["Pt", "1b", 0.5, 0.5, 0], ["Pt", "2g", 0, 0.5, 0.6271], ["Zn", "1c", 0.5, 0.5, 0.5], ["Ge", "1d", 0, 0, 0.5], ["Ge", "2g", 0, 0.5, 0.871]], "relaxed_in": "r²SCAN", "starting_structure": "a calculated one from the Alexandria database"}, "values": {"unscreened_plasma_energy_of_free_electrons_eV": 3.94, "least_unscreened_plasma_energy_over_polarisations_eV": 2.41, "polarisation_of_plasmon_and_onset": "across c", "lowest_plasmon_eV": 13.15, "interband_onset_eV": null, "reflectance_percent": {"450 nm": 42, "550 nm": 44, "633 nm": 48, "650 nm": 48}, "permittivity_at_633_nm": {"ε1": -0.52, "ε2": 13}, "interband_ε2": {"0.5 eV": 71, "0.75 eV": 48, "1 eV": 28, "1.25 eV": 21, "1.5 eV": 18, "2 eV": 13, "3 eV": 9.5, "5 eV": 8.0}, "plasmonic_quality_−ε1/ε2_at_633_nm": 0.04, "colour_CIELAB": {"L*": 73, "a*": 2, "b*": 3, "C*": 4}, "sunlight_absorbed_by_an_opaque_piece_percent": 43, "daylight_through_a_10_nm_film_percent": 35, "width_of_hyperbolic_range_eV": 0.0, "absorption_of_a_small_sphere_in_water_um2_per_um3": {"400 to 700 nm": 20, "700 to 1350 nm": 7.3}, "mean_interband_ε2_from_800_to_2500_nm": 34}, "ground_state": {"method": "r²SCAN", "program": "dft", "energy_above_hull_meV_per_atom": 0, "magnetic_order": "none"}, "notes_on_the_results": {"notes": ["The free electrons' plasma energy is 3.94 eV (4.5 across c and 2.4 along c). The plasmon is given for light polarised across c, where the crystal conducts best. That polarisation's ε₁ first rises through zero at 1.81 eV, but with an ε₂ of 12 that is too damped to count as a plasmon. The lowest zero that is sharp, or has little loss, is the plasmon at 13.15 eV.", "For light polarised across c, the ε₂ of the transitions between bands is already over 1 at 0.3 eV, the lowest energy that is looked at, so no onset is given. A clear window, in which it stays under 1 just above the plasmon, is looked for only where the plasmon lies under 5 eV.", "At 633 nm, by axis, ε is 1.7 + 13i across c and −4.9 + 12i along c. Depending on the polarisation, it reflects 45% across c and 55% along c, a contrast of 11 points by the unrounded values.", "The absorption of a small sphere of it in water has no strong, clear peak between 0.5 and 5 eV, but rises to 52 μm² per μm³ by 5 eV. The sphere's plasmon needs ε₁ near −3.5 and a small ε₂.", "From 5.32 eV to 6.47 eV, ε₁ is negative for one polarisation and positive for another, and that is the widest of several such stretches. But to count as hyperbolic it has to be larger in size than ε₂ in both, and no such range is 0.05 eV wide. Within that stretch it comes nearest at 5.92 eV, where ε is 1.2 + 6.9i across c and −1.2 + 6.6i along c."]}, "run_times": {"this_property": ["r²SCAN single point with independent-particle optics (10 atoms, 294 k-points, 147-point k-mesh for the optics, 179 bands, k·p interpolation between the k-points): 2.2 min on 4 vCPUs (AMD EPYC)."]}}